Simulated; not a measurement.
{"formula": "La4YP5", "space_group": "I4/m", "property": "plasma frequency and Fermi velocity", "method": {"name": "r²SCAN+rVV10", "program": "The DFT code and BoltzTraP2 26.3.1", "known_error": "In our tests on 28 metals, its plasma frequencies missed the measured ones by 13% in the median and were mostly too high, most of all in the magnets Fe and FeSn, at 1.7 and 2.6 times the measured."}, "notes": ["BoltzTraP2 interpolated the bands from 2129 irreducible k-points. The sums over the Fermi surface are at 300 K, without spin–orbit coupling. The plasma frequency is Drude's, unscreened. All electrons are taken to have one mean free path λ, which isn't calculated. Correlations that make electrons heavier are left out."], "caution": "Some of these results are doubtful; see the notes after them.", "structure": {"cell": {"a": 9.446, "c": 5.986}, "sites": [["La", "8h", 0.201, 0.4014, 0], ["Y", "2a", 0, 0, 0], ["P", "2b", 0, 0, 0.5], ["P", "8h", 0.0972, 0.7076, 0]], "relaxed_in": "r²SCAN+rVV10", "starting_structure": "a calculated one from the Alexandria database"}, "values": {"plasma_frequency_eV": 0.44, "rms_fermi_velocity_1e5_m_per_s": 2.94, "resistivity_times_mean_free_path_1e-16_ohm_m2": 812}, "ground_state": {"method": "r²SCAN+rVV10", "program": "dft", "energy_above_hull_meV_per_atom": 20, "magnetic_order": "none"}, "notes_on_the_results": {"notes": ["On their own k-mesh, these sums have 0.023 states per eV and atom at the Fermi level.", "The resistivity times λ is 807 × 10⁻¹⁶ Ω m² in the ab plane and 821 along c, with a harmonic mean of 812.", "In this method it has few carriers, whose number rests on a slight overlap of the bands, so these figures are only rough.", "The remaining notes are on the crystal's structure and ground state.", "The ground state's bands, in r²SCAN+rVV10, touch or overlap only slightly, and that functional can close a real gap."]}, "run_times": {"this_property": ["r²SCAN+rVV10 single point with band energies, 9 runs (10 atoms, 180 k-points): from 8 s (bands at 50 k-points) to 67 s (bands at 2,129 k-points) on 16 vCPUs (AMD EPYC), summing to 3.4 min.", "BoltzTraP2, band interpolation and Boltzmann transport, 5 runs (10 atoms): from 3 s (5 bands, 50 irreducible k-points) to 22 s (6 bands, 2,129 irreducible k-points) on 4 vCPUs, summing to 36 s.", "Together these used 56 vCPU-minutes."]}}